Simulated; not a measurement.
{"formula": "K5AuAs2", "space_group": "P6_3/mmc", "property": "Seebeck coefficient against doping and temperature", "of": {"carriers": "electrons"}, "method": {"name": "Boltzmann equation at a constant relaxation time, on HSE06's bands with spin–orbit coupling, as our own script fitted them to its levels and r²SCAN's", "program": "The DFT code and BoltzTraP2 26.3.1", "known_error": "In our tests on 16 doped crystals with gaps under 1 eV in r²SCAN, it missed 66 measured coefficients by 20 μV/K in the median, and nine in ten by under 70. Our checks add no k-points between the lines that a note describes, so a value can occasionally be off by several times what they show, above all where many bands cross near an edge, as in a supercell."}, "notes": ["Each mass is that of one parabolic band with as many electrons and the same conductivity or Seebeck coefficient. Those are of the electrons alone, and count the undoped crystal's own among them.", "The values without an axis are for grains of all orientations side by side.", "While one sign of carrier conducts, the coefficient depends on how the relaxation time changes with energy, and not on its length. The second set of values has scattering in proportion to the density of states, which in doped crystals missed measurements by more, nearly always falling short, and sometimes had the wrong sign.", "The highest power factor is sought among the dopings of 10¹⁷ to 10²¹ per cm³ that give the coefficient the carriers' own sign, and leave the Fermi level within 0.5 eV of the gap.", "Doping only moves the Fermi level in the static crystal's bands, which is crude at 10²¹ per cm³. Phonon drag and polarons are left out, and whether the crystal can be so doped or so heated isn't calculated."], "caution": "Some of these results are doubtful; see the notes after them.", "values": {"net_doping_per_cm3": [1e+18, 1e+19, 1e+20, 1e+21], "seebeck_coefficient_microvolt_per_K": {"300 K": [-327, -146, -41, null], "600 K": [-418, -227, -80, null], "900 K": [-462, -280, -116, null]}, "seebeck_coefficient_with_scattering_by_density_of_states_microvolt_per_K": {"300 K": [-281, -108, null, null], "600 K": [-367, -178, -43, null], "900 K": [-411, -225, -65, null]}, "seebeck_coefficient_by_axis_microvolt_per_K": {"a": {"300 K": [-327, -146, -39, null], "600 K": [-417, -225, -77, null], "900 K": [-456, -277, -112, null]}, "c": {"300 K": [-327, -147, null, null], "600 K": [-420, -229, null, null], "900 K": [-470, -283, null, null]}}, "conductivity_over_relaxation_time_1e18_per_ohm_m_s": {"300 K": [0.1, 1.0, 8.7, null], "600 K": [0.097, 0.96, 8.5, null], "900 K": [0.1, 0.91, 8.2, null]}, "conductivity_over_relaxation_time_by_axis_1e18_per_ohm_m_s": {"a": {"300 K": [0.086, 0.84, 7.2, null], "600 K": [0.081, 0.8, 7.0, null], "900 K": [0.083, 0.75, 6.7, null]}, "c": {"300 K": [0.13, 1.3, null, null], "600 K": [0.13, 1.3, null, null], "900 K": [0.13, 1.2, null, null]}}, "undoped_seebeck_coefficient_microvolt_per_K": {"600 K": -736, "900 K": -503}, "undoped_seebeck_coefficient_with_scattering_by_density_of_states_microvolt_per_K": {"600 K": -801, "900 K": -522}, "undoped_seebeck_coefficient_by_axis_microvolt_per_K": {"a": {"600 K": -676, "900 K": -458}, "c": {"600 K": -818, "900 K": -564}}, "undoped_conductivity_over_relaxation_time_1e18_per_ohm_m_s": {"600 K": 0.00064, "900 K": 0.028}, "undoped_conductivity_over_relaxation_time_by_axis_1e18_per_ohm_m_s": {"a": {"600 K": 0.00056, "900 K": 0.024}, "c": {"600 K": 0.00082, "900 K": 0.037}}, "undoped_carriers_of_each_sign_per_cm3": {"600 K": 6200000000000000.0, "900 K": 2.9e+17}, "fermi_level_above_the_conduction_band_bottom_eV": {"300 K": [-0.03, 0.05, 0.26, null], "600 K": [-0.12, 0.01, 0.25, null], "900 K": [-0.23, -0.04, 0.23, null]}, "conductivity_mass_in_electron_masses": {"300 K": [0.28, 0.28, 0.32, null], "600 K": [0.29, 0.29, 0.33, null], "900 K": [0.31, 0.31, 0.34, null]}, "seebeck_mass_in_electron_masses": {"300 K": [0.27, 0.27, 0.29, null], "600 K": [0.28, 0.28, 0.3, null], "900 K": [0.29, 0.29, 0.31, null]}, "highest_power_factor_over_relaxation_time_1e10_W_per_m_K2_s": {"300 K": 2.2, "600 K": null, "900 K": 11}, "doping_at_that_power_factor_per_cm3": {"300 K": 1e+19, "600 K": null, "900 K": 8e+19}, "seebeck_coefficient_at_that_power_factor_microvolt_per_K": {"300 K": -131, "600 K": null, "900 K": -129}, "gap_of_these_bands_eV": 1.0}, "structure": {"cell": {"a": 5.676, "c": 19.194}, "sites": [["K", "2c", "1/3", "2/3", 0.25], ["K", "4e", 0, 0, 0.1484], ["K", "4f", "1/3", "2/3", 0.0494], ["Au", "2d", "1/3", "2/3", 0.75], ["As", "4f", "1/3", "2/3", 0.6207]], "relaxed_in": "r²SCAN+rVV10", "starting_structure": "a measured one from the Crystallography Open Database"}, "ground_state": {"method": "r²SCAN+rVV10", "program": "dft", "energy_above_hull_meV_per_atom": 0, "magnetic_order": "none"}, "notes_on_the_results": {"notes": ["The bands are r²SCAN's, corrected by a fit to HSE06's own levels at 33 k-points. Near the edges the fit misses a point that is left out of it by about 1 meV, on average.", "The bands have a gap of 1.00 eV, against a gap of 0.73 eV in r²SCAN with spin–orbit coupling.", "The sums count the calculated bands' states within 1.2 eV of the band edges, with BoltzTraP2's limit on the Fermi function's argument (fd._FD_XMAX) set to 60. For the second set, our script finds the mean squared velocity at each energy in bins of 0.005 meV, on up to eight randomly shifted k-meshes.", "BoltzTraP2 interpolated the bands from 180 k-points that symmetry leaves distinct, and misses further points near the edges by about 1 meV. The crystal's lattice planes lie up to 19.2 Å apart, so each k-point near a band edge was put on a line of 16 across the zone, at right angles to those planes. As a check, the sums were repeated with lines of half as many, and with a Fourier series that is smoother from one line to the next, each time with other random shifts. That changes the given tables of Seebeck coefficients and conductivities by 5% or less, with a coefficient's size taken as at least 86 μV/K and at most 500. Any that it changes by over 5%, or doesn't give, is null, as is an axis's coefficient wherever its conductivity is. So is any mass or power factor that rests on one, or itself changes by over 10%, or whose best doping isn't settled.", "The undoped crystal's own electrons and holes change the coefficient by 10 μV/K or more up to 10¹⁸ per cm³ at 900 K, and the second set's often at heavier doping and lower temperature too. Those values hang on the gap, and on giving electrons and holes the same relaxation time.", "The undoped values hang on the gap, and the coefficient above all on the assumption that electrons and holes have the same relaxation time. At 600 K they hold only for a perfect crystal, since a real one's defects can outnumber so few carriers. At 300 K so few carriers cross the gap that they aren't given.", "A Seebeck coefficient is also null where the Fermi level would lie over 0.5 eV beyond the gap, which wasn't calculated.", "The remaining notes are on the crystal's structure and ground state.", "At its size, the gap in r²SCAN+rVV10 is typically 20 to 40% too narrow, by our tests, and can be under half the real one."]}, "run_times": {"this_property": ["r²SCAN single point, 2 runs (16 atoms): 13 s (32 k-points) and 23 s (98 k-points) on 4 vCPUs (AMD EPYC).", "r²SCAN single point with band energies (16 atoms, 72 k-points, bands at 47 k-points): 14 s on 16 vCPUs (AMD EPYC).", "r²SCAN single point with band energies (16 atoms, 72 k-points, bands at 13 k-points): 30 s on 4 vCPUs (AMD EPYC).", "r²SCAN+SOC single point with band energies, 5 runs (16 atoms, 50 k-points): from 10 s (bands at 4 k-points) to 42 s (bands at 51 k-points) on 16 vCPUs, summing to 2.0 min.", "Gaussian-process model of a hybrid's correction to the bands, 3 runs: 1 s each on 4 vCPUs, summing to 3 s.", "HSE06+SOC single point with band energies, 4 runs (16 atoms, 9 k-points, light settings): from 84 s (bands at 6 k-points) to 3.3 min (bands at 9 k-points) on 32 vCPUs, summing to 10 min.", "r²SCAN+SOC single point with band energies, 2 runs (16 atoms, 50 k-points): 1.9 min (bands at 62 k-points) and 2.2 min (bands at 63 k-points) on 16 vCPUs (Intel Xeon).", "BoltzTraP2, band interpolation and Boltzmann transport, 3 runs (16 atoms, 11 bands): from 11 s (100 irreducible k-points) to 20 s (180 irreducible k-points) on 4 vCPUs (AMD EPYC), summing to 51 s.", "Together these used 7.4 vCPU-hours."]}}